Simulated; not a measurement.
{"material": "amorphous SiO₂/largely crystalline HfO₂ with an oxide layer of 75% Be and 25% Sc", "family": "dipole layers between amorphous silica and largely crystalline hafnia", "design": {"dopant": "Sc", "codopant": "Be", "share": 75}, "added_cations_1e14_per_cm2": {"Be": 5.44, "Sc": 1.81}, "method": "Learned potentials made this structure. NEP89 quenched the two films, and PET-MAD relaxed them, and then, with every mass set to 25 u, melted the middle of the stack at 5000 K, held it at 3200 K for 4.5 ps, cooled it to 1400 K in 9 ps and then to 100 K, and relaxed it. r²SCAN at 500 eV (PAW, Γ point, dipole correction) then relaxed it for up to 12 steps, towards 0.12 eV/Å. Atoms tagged 0 stayed where the potentials put them, and those tagged 2 moved as one body. The undoped stacks' and crystalline oxides' values were calculated beforehand in the DFT code, with the same PAW files. A threshold shift is the vacuum step of a blank, which is the same stack with a layer of HfO₂, less this stack's.", "check_against_measurements": "This method missed its check: for six elements, differences between mean shifts were 0.32 V off, where 0.25 was allowed and predicting no change gives 0.44. That supports a large change's direction, and not its size. The other quantities are unchecked. No measured shift was compared for Be. Measured with Sc alone, in other stacks: −0.05 V for a whole film of its oxide, with fixed charge taken out (Adachi et al., ECS Transactions 11(4), 157, 2007).", "limits": "There is no silicon channel, gate metal or fixed charge, and the layer was put at the interface by hand. The potentials have no explicit long-range electrostatics. PET-MAD's energies favour large dipoles more than r²SCAN's do, so it probably exaggerates differences between layers. The slab's free faces can set its gap. The melt's height is fixed by an assumed volume for each oxide, which the added thickness mostly repeats.", "note": "This is one small glass. Its step scatters from glass to glass by 0.6 to 1.2 V, depending on the layer, so only the mean of many is a prediction. A state's shares are as the DFT code divides it among the atoms, and another division would give other shares.", "zero_of_the_shifts": "The blank only adds HfO₂ to HfO₂, which should shift nothing, yet its vacuum step lies 0.26 ± 0.05 V from that of the stack with no layer, for an unknown cause. So the zero of these shifts is unsure by about that much, and those from the blank were mostly more negative than the measured ones.", "threshold_shift_of_all_cells_V": {"mean": 0.051, "standard_error": 0.065, "cells": 128, "mean_from_the_stack_with_no_layer": 0.316}, "r2SCAN": {"vacuum_step_hafnia_less_silica_eV": -0.914, "slab_gap_eV": 4.309, "highest_filled_state_shares": {"O": 0.95, "Si": 0.0, "Hf": 0.04, "Be": 0.01, "Sc": 0.0}, "lowest_empty_state_shares": {"O": 0.41, "Si": 0.0, "Hf": 0.57, "Be": 0.0, "Sc": 0.02}, "threshold_shift_V": -0.636, "largest_force_left_eV_per_angstrom": 0.08, "dopants": {"Be": {"effective_coordination_number": 3.41, "oxygen_bond_angstrom": 1.598, "share_of_its_oxygens_on_Si": 0.56, "share_of_its_oxygens_on_Hf": 0.5}, "Sc": {"effective_coordination_number": 5.7, "oxygen_bond_angstrom": 2.142, "share_of_its_oxygens_on_Si": 0.4, "share_of_its_oxygens_on_Hf": 0.8}}, "Si_O_Si_bridges": 40, "oxygens_on_one_Si": 16, "O_O_bonds": 0}, "structure_from_the_learned_potentials": {"cell_angstrom": [10.5, 10.5, 28.0], "elements": "O O Si O O O O O O O Si O O O Si Si O O Si Si O O Si Si O O Si O Si Si O Si Si Si Si Si O Si Si O Si O Si O O O O O Si O O O O O O Si O O O O O O O Si O O Si O O O O O Hf O O Hf O O O O O Hf Hf Hf O Hf O O O O Hf O O O Hf O O Hf Hf O O O O O O O Hf O O O Hf Hf Hf O O O O O O O O Hf O O O Hf Hf Hf O Hf O Hf O O Hf O O O O Hf Hf Hf O O O Be O O Be O O O Be Be Be O Be O Sc O Sc", "tags": "01011101001011010000100101111100011100000000010100001111011111011111100021121221221111222221221111221121121221112112212122112112122221121122122111111111111111111", "positions_angstrom": [[8.918, 8.432, 8.485], [1.348, 0.404, 11.805], [9.775, 1.052, 7.252], [7.824, 10.048, 9.958], [10.201, 9.355, 10.755], [6.39, 0.889, 11.576], [4.837, 8.443, 8.083], [9.825, 6.932, 12.787], [6.283, 1.078, 8.699], [0.777, 1.049, 6.664], [3.279, 7.851, 14.052], [5.702, 6.305, 5.655], [1.306, 4.857, 15.262], [4.989, 7.048, 10.107], [7.134, 6.383, 6.527], [10.204, 4.621, 15.405], [3.78, 4.45, 5.4], [2.109, 9.531, 5.54], [1.842, 8.138, 6.381], [5.511, 2.351, 8.054], [9.008, 0.331, 12.589], [2.535, 3.349, 7.354], [4.111, 5.93, 6.051], [6.997, 3.869, 12.84], [6.579, 3.515, 7.831], [9.667, 3.412, 14.572], [8.901, 3.582, 10.563], [2.074, 4.362, 9.58], [10.46, 10.14, 12.2], [9.322, 9.779, 9.465], [4.159, 5.885, 7.675], [8.142, 3.76, 7.553], [2.794, 3.078, 8.923], [4.053, 4.187, 12.555], [1.466, 4.39, 11.092], [2.648, 3.942, 15.176], [8.94, 2.442, 6.952], [2.239, 0.499, 6.238], [9.228, 8.556, 6.895], [8.087, 7.658, 6.125], [5.133, 6.892, 8.518], [8.111, 5.044, 6.528], [3.501, 2.99, 6.089], [4.367, 2.756, 9.122], [4.866, 2.257, 6.579], [8.24, 2.037, 10.606], [2.849, 6.98, 5.732], [6.609, 7.363, 12.267], [3.508, 9.333, 8.413], [3.264, 0.193, 7.519], [6.653, 6.576, 8.069], [2.259, 8.384, 7.95], [4.001, 7.81, 12.576], [1.439, 5.832, 11.704], [2.694, 3.582, 11.901], [2.662, 0.652, 10.831], [0.204, 7.961, 6.438], [2.197, 1.774, 9.735], [5.434, 3.222, 12.473], [4.716, 5.451, 11.891], [3.723, 1.044, 12.017], [10.361, 1.745, 17.248], [8.663, 4.085, 9.064], [7.067, 0.926, 10.114], [3.279, 9.877, 9.954], [7.853, 4.369, 11.525], [5.132, 6.998, 11.732], [10.454, 3.664, 11.049], [9.373, 6.052, 15.226], [9.102, 10.183, 6.643], [2.8, 1.732, 5.307], [9.939, 0.973, 8.872], [10.219, 7.907, 22.267], [4.962, 10.228, 18.986], [8.734, 0.864, 15.171], [6.719, 2.659, 22.269], [1.871, 2.461, 18.416], [1.472, 3.952, 22.641], [3.219, 1.184, 20.879], [3.544, 4.24, 16.552], [10.217, 9.158, 20.683], [3.219, 2.657, 22.267], [3.341, 0.826, 14.224], [10.324, 8.734, 18.552], [0.021, 9.684, 16.759], [8.093, 6.89, 13.564], [8.469, 1.513, 22.693], [3.219, 6.434, 20.881], [6.72, 6.434, 20.881], [8.467, 9.202, 22.641], [8.469, 5.321, 21.168], [8.552, 10.286, 18.949], [10.22, 6.436, 20.877], [1.468, 1.511, 22.691], [1.594, 0.613, 17.315], [3.72, 4.49, 14.093], [3.496, 1.052, 16.386], [10.378, 3.321, 18.607], [3.219, 7.908, 22.268], [4.969, 1.511, 22.693], [3.025, 6.513, 17.768], [7.053, 5.083, 13.857], [10.218, 1.185, 20.88], [1.711, 7.296, 13.985], [5.283, 7.75, 18.002], [4.97, 6.761, 22.693], [4.781, 6.15, 16.831], [6.718, 9.157, 20.684], [10.218, 3.908, 20.687], [8.555, 8.559, 14.671], [6.798, 8.995, 18.59], [8.45, 1.047, 17.23], [6.72, 7.906, 22.268], [0.162, 7.061, 17.26], [4.218, 7.08, 15.172], [4.965, 3.952, 22.642], [8.466, 3.954, 22.643], [6.703, 5.308, 17.012], [6.719, 1.184, 20.881], [4.86, 2.589, 18.629], [8.471, 6.761, 22.693], [4.969, 0.071, 21.168], [8.392, 7.812, 18.337], [8.481, 2.544, 18.742], [3.219, 3.908, 20.683], [5.183, 1.058, 17.388], [6.758, 3.811, 18.493], [1.468, 0.072, 21.166], [4.986, 5.075, 18.975], [4.969, 5.322, 21.169], [4.968, 9.202, 22.641], [8.468, 0.073, 21.168], [6.719, 3.906, 20.685], [2.668, 9.338, 17.184], [3.311, 8.403, 18.666], [1.467, 9.202, 22.639], [6.785, 2.302, 16.986], [8.421, 5.068, 19.061], [3.219, 9.156, 20.684], [10.219, 2.658, 22.269], [3.236, 3.935, 18.588], [1.468, 5.322, 21.169], [1.468, 6.761, 22.693], [6.752, 10.225, 17.04], [3.097, 9.412, 14.409], [0.841, 6.688, 12.768], [9.91, 4.406, 17.006], [5.179, 1.156, 14.052], [1.43, 6.464, 18.188], [2.21, 2.452, 14.777], [1.458, 7.7, 19.232], [7.704, 2.462, 13.289], [9.034, 10.1, 14.238], [8.772, 2.222, 14.433], [5.229, 1.459, 12.502], [1.372, 4.977, 18.971], [7.866, 1.316, 12.249], [1.25, 10.362, 19.091], [0.058, 8.069, 15.225], [0.149, 9.59, 13.725], [8.689, 6.09, 17.359]]}, "structure_after_r2SCAN": {"cell_angstrom": [10.5, 10.5, 28.0], "elements": "O O Si O O O O O O O Si O O O Si Si O O Si Si O O Si Si O O Si O Si Si O Si Si Si Si Si O Si Si O Si O Si O O O O O Si O O O O O O Si O O O O O O O Si O O Si O O O O O Hf O O Hf O O O O O Hf Hf Hf O Hf O O O O Hf O O O Hf O O Hf Hf O O O O O O O Hf O O O Hf Hf Hf O O O O O O O O Hf O O O Hf Hf Hf O Hf O Hf O O Hf O O O O Hf Hf Hf O O O Be O O Be O O O Be Be Be O Be O Sc O Sc", "tags": "01011101001011010000100101111100011100000000010100001111011111011111100021121221221111222221221111221121121221112112212122112112122221121122122111111111111111111", "positions_angstrom": [[8.918, 8.432, 8.485], [1.377, 0.354, 11.849], [9.775, 1.052, 7.252], [7.827, 10.03, 9.943], [10.234, 9.357, 10.708], [6.349, 0.788, 11.574], [4.837, 8.443, 8.083], [9.718, 6.855, 12.632], [6.283, 1.078, 8.699], [0.777, 1.049, 6.664], [3.121, 7.699, 13.974], [5.702, 6.305, 5.655], [1.142, 4.714, 15.119], [4.892, 7.023, 10.076], [7.134, 6.383, 6.527], [10.05, 4.406, 15.207], [3.78, 4.45, 5.4], [2.109, 9.531, 5.54], [1.842, 8.138, 6.381], [5.511, 2.351, 8.054], [9.008, 0.333, 12.5], [2.535, 3.349, 7.354], [4.111, 5.93, 6.051], [6.876, 3.773, 12.819], [6.579, 3.515, 7.831], [9.648, 3.167, 14.335], [8.844, 3.546, 10.558], [2.012, 4.34, 9.536], [10.445, 10.108, 12.171], [9.325, 9.786, 9.446], [4.159, 5.885, 7.675], [8.142, 3.76, 7.553], [2.794, 3.078, 8.923], [3.976, 4.085, 12.46], [1.397, 4.324, 11.043], [2.475, 3.798, 14.971], [8.94, 2.442, 6.952], [2.239, 0.499, 6.238], [9.228, 8.556, 6.895], [8.087, 7.658, 6.125], [5.133, 6.892, 8.518], [8.111, 5.044, 6.528], [3.501, 2.99, 6.089], [4.367, 2.756, 9.122], [4.866, 2.257, 6.579], [8.16, 2.021, 10.585], [2.849, 6.98, 5.732], [6.469, 7.281, 12.203], [3.508, 9.333, 8.413], [3.264, 0.193, 7.519], [6.653, 6.576, 8.069], [2.259, 8.384, 7.95], [3.819, 7.601, 12.495], [1.384, 5.76, 11.654], [2.624, 3.481, 11.801], [2.638, 0.627, 10.788], [0.204, 7.961, 6.438], [2.178, 1.749, 9.696], [5.34, 3.1, 12.441], [4.681, 5.296, 11.74], [3.726, 1.006, 11.93], [10.054, 1.454, 17.07], [8.663, 4.085, 9.064], [7.028, 0.88, 10.115], [3.248, 9.845, 9.946], [7.795, 4.312, 11.546], [5.007, 6.876, 11.682], [10.397, 3.591, 11.03], [9.196, 5.813, 15.006], [9.102, 10.183, 6.643], [2.8, 1.732, 5.307], [9.939, 0.973, 8.872], [9.914, 7.566, 22.046], [4.658, 9.933, 18.738], [8.537, 0.661, 15.024], [6.413, 2.318, 22.049], [1.557, 2.147, 18.235], [1.166, 3.612, 22.42], [2.914, 0.843, 20.659], [3.332, 3.958, 16.376], [9.912, 8.818, 20.463], [2.914, 2.317, 22.046], [3.145, 0.686, 14.033], [10.02, 8.408, 18.363], [-0.291, 9.4, 16.58], [7.986, 6.748, 13.404], [8.164, 1.172, 22.473], [2.914, 6.094, 20.661], [6.415, 6.093, 20.66], [8.162, 8.861, 22.421], [8.164, 4.981, 20.948], [8.244, 9.964, 18.748], [9.914, 6.096, 20.657], [1.162, 1.17, 22.471], [1.275, 0.316, 17.128], [3.578, 4.45, 13.97], [3.13, 0.819, 16.197], [10.061, 3.033, 18.396], [2.914, 7.567, 22.048], [4.663, 1.171, 22.472], [2.728, 6.224, 17.55], [6.865, 4.993, 13.818], [9.913, 0.844, 20.66], [1.552, 7.166, 13.917], [4.994, 7.431, 17.861], [4.664, 6.421, 22.473], [4.524, 5.853, 16.678], [6.413, 8.816, 20.464], [9.913, 3.568, 20.466], [8.425, 8.388, 14.516], [6.492, 8.699, 18.371], [8.14, 0.746, 17.05], [6.415, 7.566, 22.048], [-0.117, 6.772, 17.072], [4.044, 6.924, 15.078], [4.659, 3.612, 22.421], [8.16, 3.613, 22.423], [6.432, 4.993, 16.83], [6.414, 0.844, 20.661], [4.562, 2.252, 18.399], [8.166, 6.42, 22.473], [4.664, -0.269, 20.948], [8.077, 7.501, 18.092], [8.173, 2.226, 18.542], [2.913, 3.567, 20.463], [4.877, 0.757, 17.116], [6.454, 3.482, 18.277], [1.162, -0.269, 20.945], [4.683, 4.749, 18.765], [4.663, 4.981, 20.948], [4.663, 8.861, 22.421], [8.162, -0.268, 20.948], [6.413, 3.566, 20.465], [2.344, 9.023, 16.947], [2.996, 8.103, 18.44], [1.162, 8.862, 22.419], [6.487, 2.007, 16.769], [8.162, 4.728, 18.833], [2.914, 8.816, 20.463], [9.914, 2.317, 22.049], [2.939, 3.586, 18.382], [1.163, 4.982, 20.948], [1.162, 6.421, 22.473], [6.456, 9.919, 16.809], [2.983, 9.272, 14.244], [0.721, 6.616, 12.665], [9.655, 4.124, 16.771], [4.997, 1.039, 14.074], [1.153, 6.159, 17.995], [2.055, 2.347, 14.468], [1.162, 7.385, 19.042], [7.553, 2.357, 13.268], [8.949, 9.912, 14.147], [8.687, 2.021, 14.309], [5.184, 1.366, 12.528], [1.08, 4.67, 18.751], [7.804, 1.247, 12.224], [0.957, 10.032, 18.883], [-0.106, 7.837, 15.123], [0.05, 9.487, 13.67], [8.389, 5.775, 17.142]]}, "run_times": ["melt and quench of 2 cells with the learned potential PET-MAD, 64 runs (161 atoms): 1,920 to 4,810 s each on 4 vCPUs (AMD EPYC, Intel Xeon).", "r²SCAN relaxation, 128 runs (161 atoms): 111 to 1,269 s each on 16 vCPUs (AMD EPYC, Intel Xeon).", "HSE06 single point, 4 runs (161 atoms): 605 to 812 s each on 16 vCPUs (AMD EPYC, Intel Xeon)."]}